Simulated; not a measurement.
{"formula": "Sr2Pb2EuCu3O8", "space_group": "P4/mmm", "property": "a calculation that gave no result", "of": {"calculation": "the electrons' response", "settings": {"functional": "hse06"}}, "method": {"name": "the electrons' response in HSE06, for the crystal as relaxed in r²SCAN", "program": "dft"}, "notes": ["The remaining notes are on the crystal's structure and ground state.", "r²SCAN puts Eu's filled 4f levels too high, which narrows the gap of a compound of divalent Eu or closes it, and its volume can be 5% too small. It also binds trivalent Eu too weakly, by about 0.6 eV for each Eu atom beyond its usual error, in our test against measurement. r²SCAN binds monovalent Cu in oxides too weakly against divalent Cu and the metal, by about 0.1 eV for each Cu atom in our test against measurement. So it makes Cu₂O unstable against CuO and Cu, though the real one is stable.", "Beside the open 4f shell of trivalent Ce, Eu or Yb, the gap in r²SCAN usually opens at the 4f levels, and was 4 to 8 times too narrow in our tests on five oxides.", "r²SCAN can choose the wrong magnetic order, or give one to a crystal that really has none."], "caution": "The crystal's structure or ground state is in some doubt; see the notes after the results.", "structure": {"cell": {"a": 3.817, "c": 15.843}, "sites": [["Sr", "2g", 0, 0, 0.2215], ["Pb", "2h", 0.5, 0.5, 0.3875], ["Eu", "1a", 0, 0, 0], ["Cu", "1b", 0, 0, 0.5], ["Cu", "2h", 0.5, 0.5, 0.1065], ["O", "2g", 0, 0, 0.3838], ["O", "2h", 0.5, 0.5, 0.2516], ["O", "4i", 0, 0.5, 0.0957]], "relaxed_in": "r²SCAN", "starting_structure": "a calculated one from the Materials Project"}, "ground_state": {"method": "r²SCAN", "program": "dft", "energy_above_hull_meV_per_atom": 7, "magnetic_order": "antiferromagnetic"}, "notes_on_the_results": {"notes": ["The electrons settled in another magnetic state.", "The remaining notes are on the crystal's structure and ground state.", "Its Eu has a moment of about 6 μB, which marks it as trivalent, or nearly so. The real trivalent ion has no moment in its ground state, since its orbital moment, which is left out here, cancels its spin. r²SCAN also puts its one empty majority-spin 4f level at or just above the Fermi level, which closes any real gap or makes it far too narrow.", "The ground state's band edges weren't searched for again with spin–orbit coupling, so its gap with that may be too wide."]}, "run_times": {"this_calculation": ["HSE06 single point (32 atoms, 16 k-points, spin-polarised): 98 s on 16 vCPUs (AMD EPYC).", "HSE06 DFPT permittivity and Born charges with their ground state (32 atoms, 16 k-points, spin-polarised): 61 min on 32 vCPUs (AMD EPYC).", "Together these used 33 vCPU-hours."]}}